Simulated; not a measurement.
{"formula": "AgSbS2", "space_group": "P2/c", "property": "Mössbauer parameters", "of": {"nucleus": "121Sb"}, "method": {"name": "r²SCAN", "program": "dft", "known_error": "In our tests its isomer shifts missed 16 measured ones by 0.5 mm/s on average, and its quadrupole couplings missed 83 measured ones of various elements, three of them Sb's, by 10% in the median."}, "notes": ["The parameters are for atoms at rest. Velocities are for the γ ray of 37.13 keV. The coupling is eQVzz, for the ground level's tabulated quadrupole moment Q of −543 mb (Stone, IAEA, INDC(NDS)-0833, 2021).", "The isomer shift is against InSb, from the density at the nucleus by a straight line that is fitted to the measured shifts of 16 sites. In our tests that line put InSb itself at +0.47 mm/s, and not at zero. How well it ranks similar crystals hasn't been tested.", "Spin–orbit coupling is left out, which can move the gradients at and beside Sb. In our tests it moved some heavy elements' by next to nothing, and Bi's in Bi₂Se₃ by over half.", "The remaining notes are on the crystal's structure and ground state.", "r²SCAN puts Cu's and Ag's filled d levels too high, so such a compound's gap is typically 0.6 to 1.1 eV too narrow, and can close."], "caution": "The crystal's structure or ground state is in some doubt; see the notes after the results.", "values": {"sites": {"Sb": {"isomer_shift_mm_per_s": -5.13, "quadrupole_coupling_mm_per_s": 9.81, "Vzz_1e21_V_per_m2": -22.4, "asymmetry": 0.63, "Vzz_axis": "at 43° to its shortest bond (to S)"}}}, "structure": {"cell": {"a": 5.667, "b": 5.777, "c": 12.194, "beta": 116.35}, "sites": [["Ag", "4g", 0.1257, 0.2238, 0.1271], ["Sb", "4g", 0.3909, 0.2622, 0.8772], ["S", "4g", 0.1754, 0.2365, 0.6244], ["S", "4g", 0.3606, 0.3137, 0.3703]], "relaxed_in": "r²SCAN", "starting_structure": "a calculated one from the Alexandria database"}, "ground_state": {"method": "r²SCAN", "program": "dft", "energy_above_hull_meV_per_atom": 32, "magnetic_order": "none"}, "notes_on_the_results": {"notes": ["By Löwdin's projections, Sb's valence shell holds 1.83 s and 2.45 p electrons, of which the p orbital along the axis of Vzz holds 0.94 electrons, and the two across it 0.75 each on average. These counts move charge from anions to cations, so they compare only between sites with like neighbours, and to about 0.03 electron. In our tests an imbalance of under 0.2 electron followed the gradient poorly. In a few test crystals an s electron was worth about −19 mm/s of shift, and a p electron +1.", "The remaining notes are on the crystal's structure and ground state.", "The crystal lies 32 meV per atom above another structure of this formula, a measured one (COD 9002733) in space group C2/c."]}, "run_times": {"this_property": ["r²SCAN single point with electric field gradients (16 atoms, 120 k-points): 5 s on 16 vCPUs (AMD EPYC).", "r²SCAN single point (16 atoms, 120 k-points): 7 s on 16 vCPUs (AMD EPYC).", "Together these used 3.2 vCPU-minutes."]}}